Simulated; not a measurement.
{"material": "amorphous Sb₄₅Se₅₅", "family": "infrared chalcogenide glasses", "design": {"base": "Sb", "second": "Se", "second_percent": 55, "third": null, "third_percent": 0, "fourth": null, "fourth_percent": 0}, "nominal_atomic_percent": {"Sb": 45.0, "Se": 55.0}, "method": "One cell of this glass, which learned potentials quenched from the melt and DFT then relaxed. One cell's values scatter about the glass's. The melts were cooled under a load, which was chosen to bring six trial glasses near their measured densities. So fast a quench leaves more disorder than a real glass has, and the composition may really crystallise or unmix. VASP then calculated the cells in r²SCAN+rVV10 at one k-point, without spin. A cell counts as relaxed if no force is over 0.15 eV/Å. A learned potential proposes how the ions follow a strain or a field, and directions in which it slides are pinned. That can leave one cell's modulus a fifth too high. The moduli are Voigt's averages, an upper bound. Neighbours are counted within 0.4 Å of the sum of their covalent radii but not across four-membered rings, and their means are over the atoms. The mean bond length averages each kind of bond's median. The formation energy is from the elements' crystals and molecules, whose runs had their own cutoff and k-meshes, with no correction. The electrons' responses are plain r²SCAN's. The spectrum is of independent electrons on a finer mesh, with the empty bands raised by HSE06's shift. Tauc's line is fitted where α is 100,000 to 400,000 per cm. The index is at 1550 nm, from that spectrum alone. The index leaves out the defects' absorption, below the Tauc gap or under 0.25 eV in r²SCAN. A nearly gapless cell's index can be a fifth from the others'.", "check_against_measurements": {"summary": "Against measurements on chalcogenide films and glasses, this method's mean error, and its root-mean-square error in a change, were: density 3% low and 4% (32 cases, and 1 with no value); Young's modulus 14% low and 20% (32 cases); index 7% high and 11% (18 cases); dielectric constant κ 4% high and 24% (8 cases, and 2 with no value); Tauc gap 22% low and 29% (27 cases). Over amorphous materials of all sorts, they were 1% high and 2% for 50 bond lengths, and 1% high and 13% for 53 coordination numbers. Between like materials the Tauc gap did no better than predicting no change. There were too few cases to judge dielectric constant κ. No formation energy or thermal conductivity was compared.", "properties": {"density": {"bar": "met", "least_change_taken_as_resolved": "10%"}, "Young's modulus": {"bar": "missed, with an error in a change of 20%, against a bar of 13% and 44% for predicting no change", "least_change_taken_as_resolved": "22%"}, "refractive index": {"bar": "missed, with an error in a change of 11%, against a bar of 3.5% and 22% for predicting no change", "least_change_taken_as_resolved": "13%"}, "mean bond length": {"bar": "missed, with an error in a change of 2.7% among films, against a bar of 2% and 22% for predicting no change", "least_change_taken_as_resolved": "4%"}, "mean coordination number": {"bar": "missed, with an error in a change of 13% (15% among films), against a bar of 10% and 69% for predicting no change", "least_change_taken_as_resolved": "17%"}}, "failed": {"Tauc gap, between like materials": "an error in a change of 29%, against a bar of 9% and 24% for predicting no change"}}, "atoms_in_the_cell": {"Sb": 46, "Se": 56}, "density_g_per_cm3": 5.092, "youngs_modulus_gpa": 14.47, "mean_coordination": 2.529, "mean_bond_length_angstrom": 2.66, "formation_energy_ev_per_atom": -0.143, "bulk_modulus_gpa": 13.73, "shear_modulus_gpa": 5.463, "failures": [], "structure_from_the_learned_potential": {"cubic_cell_side_angstrom": 14.6, "positions_angstrom": {"Sb": [[13.999, 9.908, 0.131], [11.386, 11.644, 10.285], [13.366, 5.239, 4.248], [12.202, 7.841, 6.993], [13.324, 8.862, 10.461], [11.656, 14.317, 1.485], [14.216, 5.486, 12.091], [4.894, 1.793, 13.991], [6.797, 5.15, 10.144], [10.629, 4.898, 3.26], [0.476, 5.861, 2.002], [2.246, 10.815, 8.482], [6.828, 13.402, 12.079], [3.068, 7.015, 7.958], [13.204, 11.678, 4.015], [0.962, 0.635, 7.785], [2.517, 7.957, 5.169], [13.462, 2.723, 14.386], [8.171, 10.326, 9.002], [2.342, 0.992, 1.862], [13.747, 13.062, 8.362], [6.48, 7.985, 10.552], [4.892, 5.621, 3.073], [8.805, 13.2, 6.902], [2.997, 10.301, 0.835], [5.29, 13.935, 5.957], [5.381, 5.364, 7.526], [8.451, 3.758, 6.36], [8.166, 7.839, 3.024], [3.227, 13.41, 11.229], [10.157, 14.235, 10.665], [13.622, 3.98, 8.547], [2.887, 3.363, 9.44], [9.116, 10.024, 0.133], [2.12, 12.395, 4.238], [7.078, 7.583, 6.695], [14.091, 13.667, 12.353], [10.366, 3.437, 12.337], [10.967, 7.329, 12.995], [3.143, 5.957, 11.391], [8.495, 1.099, 0.387], [8.51, 2.091, 8.766], [4.399, 3.155, 5.852], [9.917, 10.637, 4.065], [6.063, 6.924, 14.139], [6.047, 11.289, 3.513]], "Se": [[13.432, 7.827, 4.721], [12.385, 11.799, 12.876], [10.325, 11.17, 7.651], [3.434, 13.1, 8.629], [12.328, 11.484, 1.524], [0.507, 11.494, 6.652], [1.175, 1.555, 10.236], [9.33, 10.352, 11.311], [1.499, 4.464, 7.48], [11.855, 5.275, 7.093], [10.988, 12.975, 4.669], [13.383, 1.963, 7.012], [2.987, 0.148, 4.957], [12.785, 5.797, 14.285], [10.459, 0.368, 8.083], [0.405, 11.575, 10.213], [8.067, 2.238, 12.683], [0.34, 3.131, 1.945], [6.587, 9.373, 0.415], [5.009, 8.025, 4.25], [1.816, 4.766, 13.298], [9.047, 5.634, 12.957], [8.685, 11.756, 2.049], [5.163, 0.624, 11.192], [7.262, 12.939, 8.994], [8.75, 7.381, 8.664], [10.289, 2.797, 4.796], [2.136, 5.586, 4.124], [12.538, 0.726, 11.057], [13.968, 0.076, 0.275], [3.878, 6.562, 0.881], [4.479, 1.8, 8.089], [10.254, 8.116, 1.483], [9.593, 6.748, 4.918], [11.25, 2.495, 1.101], [7.758, 10.607, 5.509], [5.13, 4.386, 12.018], [6.296, 14.145, 0.073], [11.705, 6.746, 10.582], [14.457, 7.912, 8.351], [10.33, 3.665, 9.759], [1.328, 11.316, 13.706], [7.38, 5.664, 1.872], [6.658, 13.785, 3.757], [3.584, 12.61, 1.942], [4.46, 11.402, 5.715], [0.98, 9.462, 2.29], [0.567, 7.922, 12.074], [4.266, 8.158, 12.315], [2.512, 0.823, 13.851], [14.428, 13.89, 3.759], [10.068, 13.875, 14.031], [6.7, 2.295, 5.057], [4.497, 2.346, 2.031], [5.195, 8.852, 8.342], [4.966, 11.598, 12.071]]}}, "structure_relaxed_by_dft": {"cubic_cell_side_angstrom": 14.841, "positions_angstrom": {"Sb": [[14.281, 10.177, 0.172], [11.495, 11.764, 10.514], [13.661, 5.156, 4.279], [12.452, 7.654, 7.132], [13.516, 8.985, 10.724], [11.858, 14.542, 1.576], [14.369, 5.536, 12.493], [4.851, 1.819, 14.326], [7.133, 5.866, 10.798], [10.905, 4.856, 3.29], [0.364, 5.697, 1.86], [2.47, 11.092, 8.29], [6.761, 13.71, 12.15], [3.283, 7.358, 7.954], [13.52, 11.605, 3.952], [1.08, 0.369, 8.119], [2.665, 7.865, 5.114], [13.813, 2.516, 14.758], [8.026, 10.587, 9.208], [2.328, 0.556, 1.847], [14.098, 13.218, 9.318], [6.116, 8.429, 10.965], [4.854, 5.477, 3.093], [8.975, 13.389, 6.872], [3.041, 10.818, 0.736], [5.185, 14.467, 5.983], [5.464, 5.479, 7.992], [8.776, 3.915, 6.502], [8.34, 7.837, 2.963], [3.152, 13.708, 11.386], [10.355, 14.456, 10.699], [14.058, 3.818, 8.713], [3.018, 3.543, 9.565], [9.281, 9.73, 14.574], [2.163, 12.644, 4.449], [7.045, 7.617, 6.767], [14.197, 14.091, 12.083], [10.522, 3.549, 12.555], [10.877, 7.569, 13.302], [3.253, 6.156, 11.638], [8.681, 1.117, 0.305], [8.768, 2.13, 8.881], [4.566, 3.52, 6.015], [9.976, 10.732, 4.043], [6.145, 6.862, 14.504], [6.379, 11.754, 3.528]], "Se": [[13.785, 7.707, 4.868], [12.644, 12.165, 12.945], [10.247, 11.294, 7.904], [3.648, 13.352, 8.832], [12.465, 11.595, 1.506], [0.714, 12.014, 6.663], [1.342, 1.667, 10.402], [9.164, 10.9, 11.528], [1.556, 4.589, 7.645], [12.289, 5.062, 7.179], [11.355, 12.793, 4.85], [13.842, 1.786, 7.182], [2.81, 0.31, 4.904], [13.177, 5.536, 14.827], [10.684, 0.415, 8.191], [0.878, 11.414, 10.363], [8.295, 2.237, 12.807], [0.401, 3.031, 2.044], [6.829, 9.297, 0.516], [5.174, 7.818, 4.255], [1.86, 4.684, 13.3], [9.107, 5.713, 13.196], [8.751, 11.94, 2.149], [5.093, 0.69, 11.307], [7.202, 13.543, 8.658], [8.623, 7.933, 8.912], [10.461, 2.789, 4.919], [2.237, 5.499, 4.212], [12.399, 1.048, 11.445], [14.112, 14.724, 0.342], [3.911, 6.533, 0.942], [4.439, 1.939, 8.113], [10.475, 8.114, 1.475], [9.866, 6.688, 4.826], [11.522, 2.414, 1.151], [7.83, 10.872, 5.594], [5.284, 4.599, 12.205], [6.478, 14.454, 14.759], [11.671, 7.136, 10.769], [14.598, 8.104, 8.529], [10.418, 3.847, 9.945], [1.233, 11.748, 13.977], [7.454, 5.64, 1.938], [6.877, 14.241, 3.998], [3.807, 13.028, 1.882], [4.568, 11.952, 5.824], [1.109, 9.801, 2.224], [0.493, 7.932, 12.36], [4.263, 8.242, 12.902], [2.568, 0.747, 14.015], [14.578, 13.904, 3.899], [10.227, 14.068, 14.348], [6.883, 2.694, 5.184], [4.469, 2.016, 2.085], [5.145, 9.22, 7.554], [4.9, 11.916, 12.318]]}}, "run_times": ["melt and quench on a learned NEP in LAMMPS, and an anneal on PET-MAD-S 1.6, 6 runs (98 to 102 atoms): 977 to 1,271 s each on 4 vCPUs (AMD EPYC).", "r²SCAN+rVV10 relaxation in VASP, 6 runs (98 to 102 atoms): 710 to 2,126 s each on 16 vCPUs (AMD EPYC, Intel Xeon).", "r²SCAN response to a field in VASP, 4 runs (98 to 102 atoms): 1,260 to 3,046 s each on 16 vCPUs (AMD EPYC, Intel Xeon).", "r²SCAN+rVV10 force constants in VASP, 4 runs (98 to 102 atoms): 444 to 762 s each on 16 vCPUs (AMD EPYC, Intel Xeon).", "r²SCAN+rVV10 elastic constants in VASP, 6 runs (98 to 102 atoms): 619 to 2,160 s each on 16 vCPUs (AMD EPYC, Intel Xeon).", "HSE06 levels in VASP, 4 runs (98 to 102 atoms): 170 to 281 s each on 16 vCPUs (AMD EPYC).", "r²SCAN optical spectrum in VASP, 4 runs (98 to 102 atoms): 581 to 707 s each on 16 vCPUs (AMD EPYC)."]}